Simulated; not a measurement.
{"formula": "Gd2InSbO7", "space_group": "Imma", "property": "electric field gradients and quadrupole couplings", "method": {"name": "r²SCAN", "program": "dft", "known_error": "In our tests on 74 crystals, none a known magnet or with a U, 83 quadrupole couplings lay typically 10% from the measured ones, but small ones can be far off, and in four salts with nearly degenerate d orbitals Fe's Mössbauer splittings were mostly 1.6 to 3 times too large."}, "notes": ["The gradients are for atoms at rest. Vzz is the tensor's principal value of largest size. A coupling is the size of eQVzz/h, for the isotope's tabulated quadrupole moment Q (Stone, IAEA, INDC(NDS)-0833, 2021). A site's number counts its element's sites in the structure's order.", "Spin–orbit coupling is left out, which can move the gradients at and beside Gd, In and Sb. In our tests it moved some heavy elements' by next to nothing, and Bi's in Bi₂Se₃ by over half.", "The gradient at Gd1 and Gd2 is less sure than the known error says: in our tests on three metals, Gd's was 0.4 to 1.6 times the measured one.", "The gradients are those of the magnetic state, whose order, uneven filling of the orbitals or slight distortion can give a site a gradient or an asymmetry that the structure's symmetry forbids. Where it makes a site's atoms differ, the largest is given. An NQR line leaves out the hyperfine field of that order, which would split it.", "The remaining notes are on the crystal's structure and ground state.", "The gap in r²SCAN is typically 20 to 30% too narrow, by our tests.", "r²SCAN can choose the wrong magnetic order, or give one to a crystal that really has none."], "caution": "Some of these results are doubtful; see the notes after them.", "values": {"sites": {"Gd1": {"Vzz_1e21_V_per_m2": -15.7, "asymmetry": 0.93, "isotope": "155Gd", "quadrupole_coupling_size_MHz": 483, "highest_NQR_line_MHz": 274}, "Gd2": {"Vzz_1e21_V_per_m2": -25.3, "asymmetry": 0.68, "isotope": "155Gd", "quadrupole_coupling_size_MHz": 777, "highest_NQR_line_MHz": 417}, "In": {"Vzz_1e21_V_per_m2": 10.9, "asymmetry": 0.71, "isotope": "115In", "quadrupole_coupling_size_MHz": 204, "highest_NQR_line_MHz": 32.6}, "Sb": {"Vzz_1e21_V_per_m2": 11.7, "asymmetry": 0.37, "Vzz_axis": "at 81° to its shortest bond (to O)", "isotope": "121Sb", "quadrupole_coupling_size_MHz": 153, "highest_NQR_line_MHz": 44.8}, "O1": {"Vzz_1e21_V_per_m2": 0.79, "asymmetry": 0.9, "isotope": "17O", "quadrupole_coupling_size_MHz": 0.489, "highest_NQR_line_MHz": 0.131}, "O2": {"Vzz_1e21_V_per_m2": -7.62, "asymmetry": 0.93, "isotope": "17O", "quadrupole_coupling_size_MHz": 4.72, "highest_NQR_line_MHz": 1.26}, "O3": {"Vzz_1e21_V_per_m2": -3.73, "asymmetry": 0.07, "isotope": "17O", "quadrupole_coupling_size_MHz": 2.31, "highest_NQR_line_MHz": 0.691}, "O4": {"Vzz_1e21_V_per_m2": 6.8, "asymmetry": 0.66, "isotope": "17O", "quadrupole_coupling_size_MHz": 4.21, "highest_NQR_line_MHz": 1.18}}}, "structure": {"cell": {"a": 7.346, "b": 7.518, "c": 10.493}, "sites": [["Gd", "4a", 0, 0, 0], ["Gd", "4c", 0.25, 0.25, 0.25], ["In", "4d", 0.25, 0.25, 0.75], ["Sb", "4b", 0, 0, 0.5], ["O", "4e", 0, 0.25, 0.1287], ["O", "4e", 0, 0.25, 0.4345], ["O", "4e", 0, 0.25, 0.8534], ["O", "16j", 0.1991, 0.0251, 0.6247]], "relaxed_in": "r²SCAN", "starting_structure": "a calculated one from the Materials Project"}, "ground_state": {"method": "r²SCAN", "program": "dft", "energy_above_hull_meV_per_atom": 0, "magnetic_order": "ferrimagnetic"}, "notes_on_the_results": {"notes": ["By Löwdin's projections, Sb's p orbital along the axis of Vzz holds 0.58 electrons, and the two across it 0.59 each on average. These counts move charge from anions to cations, so they compare only between sites with like neighbours, and to about 0.03 electron. In our tests an imbalance of under 0.2 electron followed the gradient poorly.", "Where the asymmetry is near 1, Vzz's sign and axis say little.", "The remaining notes are on the crystal's structure and ground state.", "Its opposed Gd moments are equal, as in an antiferromagnet, and it counts as ferrimagnetic only because no symmetry relates their sites."]}, "run_times": {"this_property": ["r²SCAN single point with electric field gradients (22 atoms, 5×5×5 k-mesh, spin-polarised): 51 s on 16 vCPUs (Intel Xeon).", "r²SCAN single point (22 atoms, 5×5×5 k-mesh, spin-polarised): 38 s on 16 vCPUs (Intel Xeon).", "Together these used 24 vCPU-minutes."]}}